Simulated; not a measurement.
{"formula": "YMgAu4Ga2", "space_group": "R-3m", "property": "orbital make-up of the electronic states", "method": {"name": "r²SCAN, with Löwdin's projections of the states", "program": "our DFT code", "known_error": "In our tests on 61 crystals, our DFT code and VASP agreed within 0.05 eV on a centre and 1 point on a share nine times in ten, but another choice of orbitals often changes a share by 10 to 60% of itself, and typically moves a centre by 0.1 eV, or by 0.3 for an early metal's d and 0.7 for a metal's p."}, "notes": ["Our DFT code projects the states on free atoms' orbitals, made orthogonal by Löwdin's method, and our own script averages over energy, so counts and shares are approximate.", "A shell's centre is the mean energy of the middle 80% of its filled states, over all its element's atoms, and its marks are the means around their 10% and 90% points. Its count includes its share of the bonds, so a formally empty shell has one too.", "Energies are from the Fermi level, and states are counted down to −12 eV, or −17 for Y 4d, Ga 4s and Ga 4p. A shell may have gaps between its marks, so its centre is a mean and needn't be a level. Weight in a distant band can pull a mark far out, and the centre too.", "Densities of states are of both spins, and are converged to about 5%, except beside narrow peaks and in dips. Those at the Fermi level are averaged over about 0.1 eV, so beside a steep edge they take in its tail.", "The rest of the states lies in shells that aren't named, such as most elements' outer s, or in no orbital, as between the atoms. Most metals' empty p shells aren't projected on, so their neighbours' counts and shares take in part of that weight.", "The d shell of Y is wide enough to take in part of the neighbours' states, so its weight in the filled states and at the Fermi level can be too high.", "These states are calculated without spin–orbit coupling, which would split Au 5d."], "values": {"filled_shells": {"Y 4d": {"electrons_per_atom": 2.1, "centre_eV": -2.81, "lower_mark_eV": -6.7, "upper_mark_eV": -0.4}, "Au 5d": {"electrons_per_atom": 9.7, "centre_eV": -5.12, "lower_mark_eV": -6.3, "upper_mark_eV": -3.8}, "Ga 4s": {"electrons_per_atom": 1.4, "centre_eV": -6.58, "lower_mark_eV": -9.2, "upper_mark_eV": -1.4}, "Ga 4p": {"electrons_per_atom": 2.6, "centre_eV": -3.63, "lower_mark_eV": -7.0, "upper_mark_eV": -0.6}}, "states_at_the_fermi_level_per_eV_per_atom": 0.33, "mean_states_per_eV_per_atom_in_ranges_from_the_fermi_level": {"−1.5 to 0 eV": 0.34, "−0.3 to 0 eV": 0.31, "0 to 0.3 eV": 0.36, "0 to 1.5 eV": 0.32}, "shares_at_the_fermi_level_percent": {"Ga 4p": 35, "Y 4d": 26, "Au 5d": 11, "Ga 4s": 5, "the rest": 23}, "states_at_the_fermi_level_per_eV_per_atom_of_its_element": {"Y 4d": 0.69, "Au 5d": 0.077, "Ga 4s": 0.067, "Ga 4p": 0.46}}, "structure": {"cell": {"a": 4.493, "c": 25.615}, "sites": [["Y", "3a", 0, 0, 0], ["Mg", "3b", 0, 0, 0.5], ["Au", "6c", 0, 0, 0.1323], ["Au", "6c", 0, 0, 0.3931], ["Ga", "6c", 0, 0, 0.247]], "relaxed_in": "r²SCAN", "starting_structure": "a calculated one from the Alexandria database"}, "ground_state": {"method": "r²SCAN", "program": "our DFT code", "energy_above_hull_meV_per_atom": 55, "magnetic_order": "none"}, "notes_on_the_results": {"notes": ["Within 1.5 eV of the Fermi level the density of states, per eV and atom and averaged over about 0.1 eV, is highest (0.39) at +0.40 eV. Within 1.5 eV of the Fermi level it is lowest (0.24) at +0.75 eV."]}, "run_times": {"this_property": ["Our DFT code, r²SCAN single point with density of states (8 atoms, 9×9×9 k-mesh, 17×17×17 k-mesh for the density of states): 26 s on 16 vCPUs (AMD EPYC)."]}}